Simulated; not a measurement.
{"formula": "MnB2", "space_group": "P6/mmm", "property": "dilute substitutional solute", "of": {"solute": "Ti", "on_the_site_of": "Mn"}, "method": {"name": "r²SCAN supercell, relaxed in a fixed cell and corrected for its strain", "program": "dft", "known_error": "In pure non-magnetic metals, plain r²SCAN missed 22 measured heats of solution by 0.13 eV on average and up to 0.5, 32 changes of volume by 0.6 Å³ and up to 3.8, with transition metals' the worst, and 18 bindings with a vacancy by 0.07 eV and up to 0.2, and all three heats at saturation were 0.3 to 0.7 eV too high; no compound was checked; no magnet was checked in this functional."}, "notes": ["One atom of Ti took the place of one of Mn in an antiferromagnetic supercell of 96 atoms that repeats every 10.0 Å, and the atoms were relaxed in the fixed cell.", "The remaining notes are on the crystal's structure and ground state.", "r²SCAN can give a metal moments that are too large, or that the real one lacks, and can choose the wrong order."], "structure": {"cell": {"a": 3.005, "c": 3.02}, "sites": [["Mn", "1a", 0, 0, 0], ["B", "2d", "1/3", "2/3", 0.5]], "relaxed_in": "r²SCAN", "starting_structure": "a measured one from the Crystallography Open Database"}, "values": {"replaces": "Mn", "heat_of_solution_from_its_element_eV": -2.44, "chemical_potential_of_the_replaced_atom_for_that_heat_from_its_element_eV": -0.86, "heat_of_solution_at_saturation_eV": 0.74, "change_of_volume_Å3_per_solute_atom": 2.1}, "ground_state": {"method": "r²SCAN", "program": "dft", "energy_above_hull_meV_per_atom": 3, "magnetic_order": "antiferromagnetic"}, "notes_on_the_results": {"notes": ["Its heat of solution on Mn is −2.44 eV, counted from ω-Ti (space group P6/mmm, lower in r²SCAN than its usual form), so dissolving it gives off heat. That is for the growth of the host that favours the solute most, with a chemical potential, counted from the element at 0 K, of −0.86 eV for Mn, in equilibrium with solid MnB₄ from the Materials Project and solid MnB from the Materials Project. At saturation the heat on Mn is 0.74 eV, with chemical potentials, counted from the elements at 0 K, of −3.19 eV for Ti and −0.86 eV for Mn, in equilibrium with solid MnB₄ from the Materials Project, solid MnB from the Materials Project and solid TiB₂ from the Materials Project. The higher the heat at saturation, the less dissolves there. The other elements' sites weren't calculated, and may be cheaper.", "Relaxing moves the nearest atoms: 12 B by 0.02 Å outwards. The Ti stays on the site, and as nearest neighbours has 12 B at 2.32 Å. By the cell's stress and the host's bulk modulus, each atom of Ti would swell the crystal by 2.1 Å³, or 27% of a mean atom's volume. The Ti itself has next to no moment. The cell has a net moment of 2.65 μB.", "No site between the atoms was calculated. The cell was relaxed again after the Ti had been pushed 0.3 Å off its place, so that no symmetry could hold it. That gained no more than 0.02 eV. A lower form may still have been missed. Zero-point motion and the entropy of vibrations are left out."]}, "run_times": {"this_property": ["Choice of a supercell: 2 s on 16 vCPUs (AMD EPYC).", "r²SCAN single point (6 atoms, 3,072 k-points, spin-polarised): 23 s on 16 vCPUs (AMD EPYC).", "r²SCAN single point, 5 runs (spin-polarised): from 23 s (6 atoms, 3,072 k-points) to 2.3 min (96 atoms, 192 k-points) on 16 vCPUs (AMD EPYC), summing to 4.4 min.", "r²SCAN relaxation in a fixed cell, 3 runs (96 atoms, 3×3×3 k-mesh, spin-polarised): from 46 s (4 steps) to 3.2 min (5 steps) on 16 vCPUs (AMD EPYC), summing to 4.8 min.", "Together these used 2.6 vCPU-hours.", "Its runs, timed or not, include those on the perfect crystal, but not any shared ones behind its elements' energies and its competing phases."]}}